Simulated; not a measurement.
{"material": "amorphous SiO₂/largely crystalline HfO₂ with an oxide layer of 50% Ba and 50% V", "family": "dipole layers between amorphous silica and largely crystalline hafnia", "design": {"dopant": "Ba", "codopant": "V", "share": 50}, "added_cations_1e14_per_cm2": {"Ba": 3.63, "V": 3.63}, "method": "Learned potentials made this structure. NEP89 quenched the two films, and PET-MAD relaxed them, and then, with every mass set to 25 u, melted the middle of the stack at 5000 K, held it at 3200 K for 4.5 ps, cooled it to 1400 K in 9 ps and then to 100 K, and relaxed it. r²SCAN at 500 eV (PAW, Γ point, dipole correction) then relaxed it for up to 12 steps, towards 0.12 eV/Å. Atoms tagged 0 stayed where the potentials put them, and those tagged 2 moved as one body. The undoped stacks' and crystalline oxides' values were calculated beforehand in the DFT code, with the same PAW files. A threshold shift is the vacuum step of a blank, which is the same stack with a layer of HfO₂, less this stack's.", "check_against_measurements": "This method missed its check: for six elements, differences between mean shifts were 0.32 V off, where 0.25 was allowed and predicting no change gives 0.44. That supports a large change's direction, and not its size. The other quantities are unchecked. No measured shift was compared for Ba. No measured shift was compared for V.", "limits": "There is no silicon channel, gate metal or fixed charge, and the layer was put at the interface by hand. The potentials have no explicit long-range electrostatics. PET-MAD's energies favour large dipoles more than r²SCAN's do, so it probably exaggerates differences between layers. The slab's free faces can set its gap. The melt's height is fixed by an assumed volume for each oxide, which the added thickness mostly repeats.", "note": "This is one small glass. Its step scatters from glass to glass by 0.6 to 1.2 V, depending on the layer, so only the mean of many is a prediction. A state's shares are as the DFT code divides it among the atoms, and another division would give other shares.", "zero_of_the_shifts": "The blank only adds HfO₂ to HfO₂, which should shift nothing, yet its vacuum step lies 0.26 ± 0.05 V from that of the stack with no layer, for an unknown cause. So the zero of these shifts is unsure by about that much, and those from the blank were mostly more negative than the measured ones.", "threshold_shift_of_all_cells_V": {"mean": -0.621, "standard_error": 0.083, "cells": 127, "mean_from_the_stack_with_no_layer": -0.362}, "r2SCAN": {"vacuum_step_hafnia_less_silica_eV": -1.867, "slab_gap_eV": 1.228, "highest_filled_state_shares": {"O": 0.93, "Si": 0.03, "Hf": 0.0, "Ba": 0.03, "V": 0.0}, "lowest_empty_state_shares": {"O": 0.27, "Si": 0.0, "Hf": 0.01, "Ba": 0.0, "V": 0.72}, "threshold_shift_V": 0.528, "largest_force_left_eV_per_angstrom": 0.119, "dopants": {"Ba": {"effective_coordination_number": 5.09, "oxygen_bond_angstrom": 2.681, "share_of_its_oxygens_on_Si": 0.43, "share_of_its_oxygens_on_Hf": 0.43}, "V": {"effective_coordination_number": 3.77, "oxygen_bond_angstrom": 1.722, "share_of_its_oxygens_on_Si": 0.07, "share_of_its_oxygens_on_Hf": 0.57}}, "Si_O_Si_bridges": 45, "oxygens_on_one_Si": 6, "O_O_bonds": 0}, "structure_from_the_learned_potentials": {"cell_angstrom": [10.5, 10.5, 30.0], "elements": "O Si O O O O Si O O O Si O O O Si O O Si O Si O Si O O O Si O Si Si O Si Si O O O O Si O O O O O Si O O O O O Si Si Si Si O O O O O O O O Si O O Si Si Si O O Si O Si O Hf O O O Hf Hf Hf O O O Hf Hf O O O Hf Hf O O Hf O O O O Hf O O Hf Hf Hf O O O O O O Hf O Hf O O O O O Hf O Hf Hf O Hf O Hf O O O O O O Hf O Hf O O O O O Hf Hf O O O O O O O Ba Ba Ba O Ba O O O V O O O V O V O O O V", "tags": "1010111101100101101110101000101111011100001000010010101001000001011011002222222111221221121211111221122211222111212121212121212122112212121112111111111111111111111111", "positions_angstrom": [[4.179, 8.842, 14.587], [9.276, 6.598, 8.817], [9.938, 2.664, 10.819], [2.996, 5.014, 5.1], [6.546, 2.323, 11.246], [8.826, 8.736, 11.771], [1.556, 5.895, 11.841], [0.43, 7.146, 15.147], [1.563, 6.036, 6.831], [8.873, 6.407, 10.38], [2.43, 1.635, 12.166], [9.256, 2.443, 7.385], [2.486, 1.594, 8.824], [6.437, 10.292, 14.956], [8.118, 1.306, 7.274], [7.122, 10.299, 10.604], [4.887, 4.087, 12.236], [5.619, 5.34, 8.371], [2.541, 0.328, 11.155], [3.351, 0.588, 9.795], [0.822, 4.963, 10.784], [3.418, 9.474, 7.354], [4.021, 1.75, 12.621], [8.483, 7.932, 8.299], [6.301, 2.223, 13.763], [4.455, 5.193, 5.803], [5.246, 6.572, 5.441], [1.819, 4.564, 6.168], [7.294, 1.014, 14.331], [4.248, 5.209, 7.461], [5.384, 2.568, 12.438], [0.741, 3.38, 10.303], [3.171, 6.083, 11.563], [2.093, 2.849, 11.102], [0.328, 7.123, 8.764], [6.227, 9.144, 12.67], [7.585, 9.744, 12.021], [5.253, 5.379, 9.954], [0.644, 3.569, 8.672], [4.739, 2.2, 7.517], [10.146, 8.079, 6.389], [4.772, 8.794, 6.778], [9.312, 7.201, 11.747], [6.522, 4.073, 7.852], [7.016, 1.912, 6.24], [3.622, 9.763, 8.957], [6.17, 6.789, 7.899], [4.866, 1.139, 9.974], [5.922, 2.996, 6.761], [5.887, 7.631, 6.526], [6.472, 1.162, 10.056], [8.675, 8.676, 6.873], [1.478, 5.224, 13.353], [8.685, 10.321, 6.922], [1.447, 1.542, 13.403], [0.257, 4.085, 6.064], [2.465, 3.141, 6.689], [8.429, 6.469, 12.919], [2.119, 8.528, 7.207], [7.323, 1.287, 8.688], [10.026, 3.853, 7.518], [3.101, 0.407, 6.621], [5.366, 3.873, 5.501], [5.694, 8.997, 14.218], [0.922, 7.451, 7.27], [6.886, 6.35, 13.596], [6.525, 7.59, 14.651], [9.201, 5.213, 7.918], [4.738, 5.522, 11.509], [5.781, 6.438, 12.364], [3.167, 1.871, 7.369], [7.318, 8.254, 6.035], [9.744, 2.411, 23.37], [8.389, 9.415, 24.831], [3.139, 5.911, 24.841], [8.389, 5.911, 24.832], [9.757, 5.91, 23.364], [7.088, 4.158, 24.47], [9.757, 9.412, 23.362], [9.424, 5.882, 21.205], [4.229, 2.359, 21.288], [9.506, 9.502, 21.2], [1.842, 7.661, 24.471], [7.094, 7.662, 24.462], [1.693, 5.991, 21.116], [8.331, 0.675, 22.88], [5.939, 2.413, 24.899], [0.292, 2.413, 19.525], [8.104, 7.706, 20.764], [3.081, 4.154, 22.89], [0.401, 9.026, 17.21], [1.834, 0.663, 24.478], [9.322, 4.094, 19.163], [9.553, 7.728, 19.383], [6.457, 3.986, 19.058], [10.154, 4.254, 15.153], [5.514, 9.517, 19.537], [0.687, 2.411, 24.9], [5.61, 4.159, 23.086], [5.47, 2.284, 19.691], [2.716, 4.169, 20.855], [4.505, 5.912, 23.368], [0.361, 4.159, 23.087], [5.949, 5.916, 24.89], [1.455, 0.646, 19.206], [9.516, 2.408, 21.175], [3.093, 7.663, 22.886], [5.609, 0.665, 23.086], [4.493, 2.413, 23.377], [1.322, 4.27, 19.358], [2.821, 0.635, 20.768], [4.217, 5.738, 21.076], [5.95, 9.41, 24.892], [4.244, 3.241, 16.655], [5.62, 7.663, 23.074], [3.919, 3.705, 19.211], [7.088, 0.664, 24.469], [7.172, 8.249, 18.862], [4.504, 9.413, 23.37], [0.304, 9.446, 19.545], [3.13, 2.414, 24.859], [2.915, 7.67, 20.754], [8.332, 4.152, 22.882], [8.017, 4.222, 20.657], [0.698, 5.915, 24.894], [4.236, 9.445, 21.215], [3.138, 9.414, 24.842], [1.683, 2.385, 21.015], [0.361, 0.666, 23.087], [3.08, 0.675, 22.891], [5.132, 5.639, 19.204], [3.552, 5.654, 17.908], [1.836, 4.158, 24.477], [8.381, 2.413, 24.85], [4.468, 7.699, 19.357], [0.372, 7.662, 23.077], [6.978, 2.449, 21.039], [8.344, 7.664, 22.877], [8.154, 0.698, 20.72], [0.263, 5.995, 19.618], [9.5, 0.7, 19.188], [0.697, 9.409, 24.893], [1.719, 9.392, 21.025], [5.536, 8.983, 17.199], [8.112, 0.437, 13.014], [4.208, 0.623, 19.263], [8.441, 7.985, 16.446], [0.55, 1.214, 15.583], [7.515, 3.915, 16.509], [8.816, 3.448, 12.734], [0.444, 7.124, 11.982], [3.137, 7.857, 16.614], [2.151, 4.978, 15.965], [1.573, 7.671, 19.21], [6.977, 4.979, 14.368], [10.118, 7.625, 16.638], [6.939, 9.421, 21.01], [6.94, 6.051, 20.461], [6.713, 0.726, 19.189], [6.799, 7.88, 17.242], [1.706, 2.75, 17.437], [0.869, 5.352, 14.967], [8.378, 1.73, 15.262], [6.217, 6.3, 17.421], [10.413, 6.206, 17.479], [3.007, 3.908, 17.436]]}, "structure_after_r2SCAN": {"cell_angstrom": [10.5, 10.5, 30.0], "elements": "O Si O O O O Si O O O Si O O O Si O O Si O Si O Si O O O Si O Si Si O Si Si O O O O Si O O O O O Si O O O O O Si Si Si Si O O O O O O O O Si O O Si Si Si O O Si O Si O Hf O O O Hf Hf Hf O O O Hf Hf O O O Hf Hf O O Hf O O O O Hf O O Hf Hf Hf O O O O O O Hf O Hf O O O O O Hf O Hf Hf O Hf O Hf O O O O O O Hf O Hf O O O O O Hf Hf O O O O O O O Ba Ba Ba O Ba O O O V O O O V O V O O O V", "tags": "1010111101100101101110101000101111011100001000010010101001000001011011002222222111221221121211111221122211222111212121212121212122112212121112111111111111111111111111", "positions_angstrom": [[4.326, 8.731, 14.508], [9.276, 6.598, 8.817], [10.096, 2.735, 10.872], [2.996, 5.014, 5.1], [6.597, 2.294, 11.243], [8.986, 8.766, 11.684], [1.693, 5.902, 11.802], [0.736, 6.919, 15.085], [1.563, 6.036, 6.831], [8.94, 6.401, 10.396], [2.513, 1.679, 12.146], [9.256, 2.443, 7.385], [2.486, 1.594, 8.824], [6.556, 10.23, 14.941], [8.118, 1.306, 7.274], [7.135, 10.275, 10.612], [4.99, 4.079, 12.268], [5.619, 5.34, 8.371], [2.581, 0.351, 11.167], [3.365, 0.593, 9.789], [1.056, 5.036, 10.637], [3.418, 9.474, 7.354], [4.095, 1.749, 12.634], [8.483, 7.932, 8.299], [6.397, 2.17, 13.759], [4.455, 5.193, 5.803], [5.246, 6.572, 5.441], [1.819, 4.564, 6.168], [7.389, 0.967, 14.316], [4.248, 5.209, 7.461], [5.466, 2.552, 12.456], [0.871, 3.436, 10.283], [3.318, 6.121, 11.65], [2.234, 2.894, 11.071], [0.328, 7.123, 8.764], [6.44, 9.005, 12.69], [7.708, 9.71, 11.984], [5.31, 5.378, 9.97], [0.644, 3.569, 8.672], [4.739, 2.2, 7.517], [10.146, 8.079, 6.389], [4.772, 8.794, 6.778], [9.445, 7.219, 11.727], [6.522, 4.073, 7.852], [7.016, 1.912, 6.24], [3.622, 9.763, 8.957], [6.17, 6.789, 7.899], [4.882, 1.132, 9.97], [5.922, 2.996, 6.761], [5.887, 7.631, 6.526], [6.486, 1.14, 10.058], [8.675, 8.676, 6.873], [1.515, 5.082, 13.234], [8.685, 10.321, 6.922], [1.506, 1.613, 13.363], [0.257, 4.085, 6.064], [2.465, 3.141, 6.689], [8.592, 6.548, 12.948], [2.119, 8.528, 7.207], [7.323, 1.287, 8.688], [10.026, 3.853, 7.518], [3.101, 0.407, 6.621], [5.366, 3.873, 5.501], [5.849, 8.922, 14.214], [0.922, 7.451, 7.27], [7.08, 6.303, 13.61], [6.67, 7.514, 14.725], [9.201, 5.213, 7.918], [4.865, 5.52, 11.546], [5.953, 6.384, 12.402], [3.167, 1.871, 7.369], [7.318, 8.254, 6.035], [10.088, 2.06, 23.176], [8.733, 9.064, 24.637], [3.482, 5.56, 24.647], [8.733, 5.56, 24.638], [10.101, 5.559, 23.17], [7.431, 3.808, 24.276], [10.101, 9.061, 23.168], [9.77, 5.531, 20.999], [4.578, 2.013, 21.098], [9.847, 9.153, 21.002], [2.186, 7.31, 24.277], [7.438, 7.311, 24.268], [2.048, 5.664, 20.942], [8.674, 0.324, 22.686], [6.283, 2.062, 24.705], [0.645, 2.071, 19.321], [8.445, 7.369, 20.549], [3.425, 3.803, 22.696], [0.675, 8.741, 17.124], [2.178, 0.312, 24.284], [9.623, 3.691, 18.947], [9.889, 7.392, 19.151], [6.777, 3.66, 18.884], [10.392, 3.997, 15.11], [5.853, 9.176, 19.332], [1.03, 2.06, 24.706], [5.954, 3.808, 22.892], [5.813, 1.938, 19.496], [3.052, 3.82, 20.674], [4.848, 5.561, 23.174], [0.705, 3.808, 22.893], [6.293, 5.566, 24.696], [1.809, 0.304, 19.019], [9.854, 2.067, 20.986], [3.437, 7.312, 22.692], [5.952, 0.314, 22.892], [4.836, 2.062, 23.183], [1.641, 3.942, 19.204], [3.17, 0.295, 20.578], [4.566, 5.375, 20.894], [6.294, 9.059, 24.698], [4.465, 2.916, 16.448], [5.963, 7.312, 22.88], [4.228, 3.329, 19.018], [7.431, 0.313, 24.275], [7.518, 7.928, 18.616], [4.848, 9.062, 23.176], [0.647, 9.125, 19.355], [3.474, 2.063, 24.665], [3.26, 7.34, 20.573], [8.675, 3.801, 22.688], [8.362, 3.868, 20.462], [1.041, 5.564, 24.7], [4.583, 9.108, 21.025], [3.482, 9.063, 24.648], [2.025, 2.039, 20.827], [0.704, 0.315, 22.893], [3.423, 0.324, 22.697], [5.444, 5.297, 19.021], [3.826, 5.301, 17.769], [2.18, 3.808, 24.283], [8.725, 2.062, 24.656], [4.806, 7.346, 19.194], [0.715, 7.311, 22.883], [7.317, 2.105, 20.846], [8.688, 7.313, 22.683], [8.497, 0.355, 20.526], [0.635, 5.681, 19.441], [9.842, 0.362, 18.994], [1.04, 9.058, 24.699], [2.066, 9.05, 20.836], [5.781, 8.717, 17.078], [8.201, 0.412, 12.982], [4.551, 0.283, 19.076], [8.745, 7.598, 16.274], [0.66, 0.95, 15.475], [8.047, 3.87, 16.509], [8.936, 3.37, 12.771], [0.576, 7.12, 11.956], [3.417, 7.509, 16.461], [2.458, 4.692, 15.782], [1.924, 7.331, 19.021], [7.231, 4.931, 14.366], [10.407, 7.313, 16.588], [7.285, 9.058, 20.808], [7.289, 5.723, 20.239], [7.06, 0.377, 19.013], [7.04, 7.595, 17.005], [1.928, 2.434, 17.287], [1.098, 5.104, 14.908], [8.499, 1.633, 15.249], [6.446, 6.03, 17.237], [10.737, 5.81, 17.311], [3.269, 3.579, 17.268]]}, "run_times": ["melt and quench of 2 cells with the learned potential PET-MAD, 64 runs (166 atoms): 2,913 to 5,235 s each on 4 vCPUs (AMD EPYC, Intel Xeon).", "r²SCAN relaxation, 128 runs (166 atoms): 122 to 1,188 s each on 16 vCPUs (AMD EPYC, Intel Xeon).", "HSE06 single point, 4 runs (166 atoms): 581 to 1,053 s each on 16 vCPUs (AMD EPYC)."]}